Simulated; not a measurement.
{"formula": "Ba3Au2Al7", "space_group": "R-3m", "property": "relaxed structure and formation energy", "method": {"name": "r²SCAN", "program": "dft", "known_error": "On alloys and other crystals with few anions or none in our tests, it missed measured formation enthalpies by 0.05 eV per atom and volumes by 1.5% on average. Its competing phases and elements may have used any of our builds. Put on one zero, their energies agreed within 0.13 meV per atom in nine of ten, but about one magnetic run in fifty ended in another state."}, "notes": ["A learned potential took the relaxation's first steps, and DFT finished it. No distortion of lower symmetry was looked for, except any that an order of spins or orbitals brings, so the crystal may be unstable against one.", "The values with spin–orbit coupling rest on a further run, with no atom moved. All the others leave it out.", "The hull is built from a list of measured and predicted phases of these elements, in the same method. Most of those were relaxed by a learned potential and then loosely by DFT, which in a few left the potential's cell as it was.", "In our tests the cohesive energies of 22 transition metals missed by 0.4 eV per atom on average, and a compound carries its elements' errors in proportion.", "The states at the Fermi level are averaged over about 0.1 eV.", "A label such as Ba1 counts that element's sites, in the structure's order.", "The formation energy is relative to bcc Ba, fcc Au and fcc Al.", "Our list of phases has no other structure of this formula, so none was compared."], "values": {"formation_energy_eV_per_atom": -0.383, "energy_above_hull_meV_per_atom": 101, "cohesive_energy_eV_per_atom": 3.56, "band_gap_eV": 0.0, "states_at_fermi_level_per_eV_per_atom": 0.46, "unenhanced_sommerfeld_coefficient_mJ_per_K2_per_mol_of_atoms": 1.08, "density_g_per_cm3": 5.84, "volume_Å3_per_atom": 23.57, "magnetic_order": "none", "formation_energy_with_spin_orbit_eV_per_atom": -0.392, "band_gap_with_spin_orbit_eV": 0.0, "states_at_fermi_level_with_spin_orbit_per_eV_per_atom": 0.46, "dimensions_of_bonding": 3, "is_polar": false, "nearest_neighbours_Å": {"Au–Al": 2.66, "Al–Al": 2.91, "Ba–Au": 3.45, "Ba–Al": 3.5}, "neighbours": {"Ba1": "6 Au at 3.45 Å, 12 Al at 3.65 Å and 2 Ba at 3.97 Å", "Ba2": "12 Al (3 at 3.50, 6 at 3.52 and 3 at 3.53 Å) and 4 Ba (3 at 3.66 and 1 at 3.97 Å)", "Au": "6 Al (3 at 2.66 and 3 at 2.76 Å), 3 Ba at 3.45 Å and 3 Au at 3.45 Å", "Al1": "6 Al at 3.05 Å and 6 Ba at 3.50 Å [icosahedron]", "Al2": "2 Au at 2.66 and 2.76 Å, 5 Al (2 at 2.91, 1 at 3.05 and 2 at 3.06 Å) and 5 Ba (2 at 3.52, 1 at 3.53 and 2 at 3.65 Å)"}, "lowest_mixture_of_other_formulas": [{"formula": "Ba2AuAl7", "space_group": "P4mm", "share_of_atoms": 0.417, "formation_energy_eV_per_atom": -0.391, "structure_is_by_analogy": true}, {"formula": "BaAuAl", "space_group": "P2_13", "share_of_atoms": 0.375, "formation_energy_eV_per_atom": -0.702, "structure_is_from": "OQMD"}, {"formula": "BaAl4", "space_group": "I4/mmm", "share_of_atoms": 0.208, "formation_energy_eV_per_atom": -0.28, "structure_is_from": "the Materials Project"}], "energy_above_that_mixture_meV_per_atom": 101}, "structure": {"cell": {"a": 5.971, "c": 27.484}, "sites": [["Ba", "3a", 0, 0, 0], ["Ba", "6c", 0, 0, 0.1444], ["Au", "6c", 0, 0, 0.3369], ["Al", "3b", 0, 0, 0.5], ["Al", "18h", 0.1627, 0.8373, 0.2571]], "relaxed_in": "r²SCAN", "before_relaxation": {"source": "a calculated one from the Alexandria database", "space_group": "R-3m", "cell": {"a": 6.011, "c": 27.55}, "sites": [["Ba", "3a", 0, 0, 0], ["Ba", "6c", 0, 0, 0.1437], ["Au", "6c", 0, 0, 0.337], ["Al", "3b", 0, 0, 0.5], ["Al", "18h", 0.1625, 0.8375, 0.2565]]}}, "notes_on_the_results": {"notes": ["No moments survive from a start with parallel spins."]}, "run_times": {"relaxation_and_ground_state": ["The learned potential PET-MAD, first guess at the structure, which DFT may not use (12 atoms): 10 s on 4 vCPUs (Intel Xeon).", "r²SCAN single point, 4 runs (12 atoms): from 9 s (108 k-points, light settings) to 25 s (338 k-points) on 4 vCPUs, summing to 74 s.", "r²SCAN relaxation, 2 runs (12 atoms, 4 steps): 11 s (196 k-points) and 11 s (338 k-points) on 16 vCPUs.", "r²SCAN single point with band energies (12 atoms, 196 k-points, bands at 98 k-points): 7 s on 16 vCPUs (AMD EPYC).", "r²SCAN single point with density of states (12 atoms, 108 k-points, 864-point k-mesh for the density of states): 12 s on 16 vCPUs (AMD EPYC).", "r²SCAN+SOC single point with density of states (12 atoms, 108 k-points, 864-point k-mesh for the density of states): 19 s on 16 vCPUs (AMD EPYC).", "Together these used 22 vCPU-minutes."]}}